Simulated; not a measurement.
{"formula": "ZnAl2TeSe3", "space_group": "P1", "property": "relaxed structure and formation energy", "method": {"name": "r²SCAN+rVV10", "program": "dft", "known_error": "On compounds with a large volume per atom in our tests, it missed measured formation enthalpies by 0.06 eV per atom and volumes by 1.7% on average. Its competing phases and elements may have used one too. Put on one zero, their energies agreed within 0.13 meV per atom in nine of ten, but about one magnetic run in fifty ended in another state."}, "notes": ["A learned potential took the relaxation's first steps, and DFT finished it. No distortion of lower symmetry was looked for, except any that an order of spins or orbitals brings, so the crystal may be unstable against one.", "The values with spin–orbit coupling rest on a further run, with no atom moved. All the others leave it out.", "The hull is built from a list of measured and predicted phases of these elements, in the same method. Most of those were relaxed by a learned potential and then loosely by DFT, which in a few left the potential's cell as it was.", "A label such as Al1 counts that element's sites, in the structure's order.", "The formation energy is relative to hcp Zn, fcc Al, trigonal Te and trigonal Se.", "Our list of phases has no other structure of this formula, so none was compared.", "The gap in r²SCAN+rVV10 is typically 20 to 30% too narrow, by our tests."], "structure": {"cell": {"a": 5.656, "b": 5.677, "c": 6.763, "alpha": 113.44, "beta": 113.76, "gamma": 91.06}, "sites": [["Zn", "1a", 0, 0, 0], ["Al", "1a", 0.2241, 0.7376, 0.4853], ["Al", "1a", 0.4845, 0.5175, 0.0025], ["Te", "1a", 0.618, 0.1393, 0.7199], ["Se", "1a", 0.1069, 0.6142, 0.7402], ["Se", "1a", 0.377, 0.3851, 0.2583], ["Se", "1a", 0.8605, 0.882, 0.2575]], "relaxed_in": "r²SCAN+rVV10", "before_relaxation": {"source": "a calculated one from the Open Quantum Materials Database", "space_group": "P1", "cell": {"a": 5.734, "b": 5.76, "c": 6.839, "alpha": 113.33, "beta": 113.75, "gamma": 91.21}, "sites": [["Zn", "1a", 0, 0, 0], ["Al", "1a", 0.2245, 0.7387, 0.4852], ["Al", "1a", 0.4845, 0.5181, 0.0023], ["Te", "1a", 0.6174, 0.1406, 0.7199], ["Se", "1a", 0.1069, 0.6132, 0.7396], ["Se", "1a", 0.3774, 0.3872, 0.2595], ["Se", "1a", 0.86, 0.8821, 0.2592]]}}, "values": {"formation_energy_eV_per_atom": -0.856, "energy_above_hull_meV_per_atom": 14, "cohesive_energy_eV_per_atom": 3.68, "band_gap_eV": 2.39, "gap_is_direct": false, "least_direct_gap_eV": 2.41, "density_g_per_cm3": 4.51, "volume_Å3_per_atom": 25.45, "magnetic_order": "none", "formation_energy_with_spin_orbit_eV_per_atom": -0.852, "band_gap_with_spin_orbit_eV": 2.3, "least_direct_gap_with_spin_orbit_eV": 2.3, "dimensions_of_bonding": 3, "is_polar": true, "nearest_neighbours_Å": {"Al–Se": 2.4, "Zn–Se": 2.47, "Al–Te": 2.6}, "neighbours": {"Zn": "3 Se (2 at 2.47 and 1 at 2.48 Å) and 1 Te at 2.62 Å [ZnSe₃Te tetrahedron]", "Al1 and Al2": "3 Se at 2.40 to 2.41 Å and 1 Te at 2.60 to 2.61 Å [AlSe₃Te tetrahedron, angles 104 to 117°]", "Te": "2 Al at 2.60 and 2.61 Å and 1 Zn at 2.62 Å", "Se1, Se2 and Se3": "2 Al at 2.40 to 2.41 Å and 1 Zn at 2.47 to 2.48 Å"}, "shortest_distances_of_other_pairs_Å": {"Al–Al": 3.88, "Zn–Al": 3.9}, "lowest_mixture_of_other_formulas": [{"formula": "ZnAl2Se4", "space_group": "I-4", "share_of_atoms": 0.75, "formation_energy_eV_per_atom": -0.976, "structure_is_from": "the Materials Project"}, {"formula": "ZnAl2Te4", "space_group": "I-4", "share_of_atoms": 0.25, "formation_energy_eV_per_atom": -0.552, "structure_is_from": "the Materials Project"}], "energy_above_that_mixture_meV_per_atom": 14}, "notes_on_the_results": {"notes": ["Through its 1 Te and 3 Se, Zn shares corners with 8 Al. Through its 1 Te and 3 Se, each Al shares corners with 4 Zn and 4 Al (Al–Se/Te–Al 106 to 109°).", "No moments survive from a start with parallel spins.", "The band gap is indirect, from a point near k = (−0.36, 0.36, 0.02) to Γ. The least direct gap lies at Γ. Here k is in the reciprocal axes of the conventional cell."]}, "run_times": {"relaxation_and_ground_state": ["The learned potential PET-MAD, first guess at the structure, which DFT may not use (7 atoms): 12 s on 4 vCPUs (AMD EPYC).", "r²SCAN+rVV10 single point, 2 runs (7 atoms): 10 s (36 k-points) and 24 s (4×4×4 k-mesh, spin-polarised) on 4 vCPUs (AMD EPYC).", "r²SCAN+rVV10 single point (7 atoms, 294 k-points): 14 s on 16 vCPUs (AMD EPYC).", "r²SCAN+rVV10 relaxation (7 atoms, 4×4×4 k-mesh, 5 steps): 14 s on 16 vCPUs (AMD EPYC).", "r²SCAN+rVV10 single point with band energies (7 atoms, 4×4×4 k-mesh, bands at 203 k-points): 13 s on 16 vCPUs (AMD EPYC).", "r²SCAN+rVV10 single point with band energies (7 atoms, 4×4×4 k-mesh, bands at 15 k-points): 15 s on 4 vCPUs (AMD EPYC).", "r²SCAN+rVV10+SOC single point with band energies (7 atoms, 36 k-points, bands at 11 k-points): 14 s on 16 vCPUs (AMD EPYC).", "Together these used 19 vCPU-minutes."]}}